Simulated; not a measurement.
{"formula": "Y2RhGeSi", "space_group": "C2/m", "property": "electric field gradients and quadrupole couplings", "method": {"name": "r²SCAN", "program": "dft", "known_error": "In our tests on 74 crystals, none a known magnet or with a U, 83 quadrupole couplings lay typically 10% from the measured ones, but small ones can be far off, and in four salts with nearly degenerate d orbitals Fe's Mössbauer splittings were mostly 1.6 to 3 times too large."}, "notes": ["The gradients are for atoms at rest. Vzz is the tensor's principal value of largest size. A coupling is the size of eQVzz/h, for the isotope's tabulated quadrupole moment Q (Stone, IAEA, INDC(NDS)-0833, 2021). A site's number counts its element's sites in the structure's order.", "The gradients are those of the magnetic state, whose order, uneven filling of the orbitals or slight distortion can give a site a gradient or an asymmetry that the structure's symmetry forbids. Where it makes a site's atoms differ, the largest is given. An NQR line leaves out the hyperfine field of that order, which would split it.", "The remaining notes are on the crystal's structure and ground state.", "r²SCAN can give a metal moments that are too large, or that the real one lacks, and can choose the wrong order."], "caution": "Some of these results are doubtful; see the notes after them.", "values": {"sites": {"Y1": {"Vzz_1e21_V_per_m2": -1.38, "asymmetry": 0.71}, "Y2": {"Vzz_1e21_V_per_m2": -3.72, "asymmetry": 0.46}, "Rh": {"Vzz_1e21_V_per_m2": 4.7, "asymmetry": 0.27}, "Ge": {"Vzz_1e21_V_per_m2": 9.86, "asymmetry": 0.76, "Vzz_axis": "along c (towards a neighbouring Ge)", "isotope": "73Ge", "quadrupole_coupling_size_MHz": 46.7, "highest_NQR_line_MHz": 7.41}, "Si": {"Vzz_1e21_V_per_m2": 2.69, "asymmetry": 0.98}}}, "structure": {"cell": {"a": 10.651, "b": 4.21, "c": 10.175, "beta": 118.64}, "sites": [["Y", "4i", 0.0018, 0, 0.1739], ["Y", "4i", 0.1845, 0, 0.6078], ["Rh", "4i", 0.2672, 0, 0.1155], ["Ge", "4i", 0.4857, 0, 0.6249], ["Si", "4i", 0.3569, 0, 0.9344]], "relaxed_in": "r²SCAN", "starting_structure": "a calculated one from the Open Quantum Materials Database"}, "ground_state": {"method": "r²SCAN", "program": "dft", "energy_above_hull_meV_per_atom": 24, "magnetic_order": "ferromagnetic"}, "notes_on_the_results": {"notes": ["By Löwdin's projections, Ge's p orbital along the axis of Vzz holds 0.90 electrons, and the two across it 1.14 each on average. These counts move charge from anions to cations, so they compare only between sites with like neighbours, and to about 0.03 electron. In our tests such counts followed large changes of a gradient, but not always those of about 10%.", "At Y1, Y2, Rh and Si, a coarser mesh of k-points may change the gradient by up to a quarter, or by 0.04 × 10²¹ V/m² where it is small.", "Where the asymmetry is near 1, Vzz's sign and axis say little."]}, "run_times": {"this_property": ["r²SCAN single point with electric field gradients, 2 runs (10 atoms, spin-polarised): 2.0 min (900 k-points) and 2.8 min (2,160 k-points) on 16 vCPUs (AMD EPYC).", "r²SCAN single point (10 atoms, 480 k-points, spin-polarised): 71 s on 16 vCPUs (AMD EPYC).", "Together these used 97 vCPU-minutes."]}}